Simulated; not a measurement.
{"step": "CH2NH2* → CH2NH* + H*", "face": "Mo(321)", "about": "Part of a network of reactions for the thermal atomic layer deposition of Mo on itself. The slab was cut from the crystal at rev-vdW-DF2's lattice (a = 3.149 Å), and is 8.2 Å thick, with its lowest 45% of atoms held. It has narrow (110) terraces, between close-packed steps. In rev-vdW-DF2's tests of this slab with Cl, CO and an adatom, a finer k-mesh than the energies' moved an energy of adsorption by up to 0.02 eV (0.9%), a wider cell (where the site was the same) by 0.010 eV (0.5%), and more held layers by 0.007 eV (0.4%), where the percentages are of those energies' mean size.", "method": "Plane-wave PAW DFT in our DFT code. rev-vdW-DF2 made the structures and vibrations, from starts that learned potentials proposed, and r²SCAN+rVV10, optB88-vdW and RPBE are single points on those structures. optB88-vdW is close kin to rev-vdW-DF2, so their agreement shows little, and RPBE has no dispersion, so it binds large fragments too weakly. A star marks what is adsorbed. Each fragment is alone in its cell on a clean face, where a film that grows is crowded and rough. Energies are electronic, with no zero-point energy unless they say so. The slab is Mo66, with its lowest 30 atoms held, in a cell of 1.11 nm² by 25 Å, with a dipole correction. Its k-mesh is 2×2 shifted for structures and 3×3 for energies, which are extrapolated from a Gaussian smearing of 0.2 eV. Each energy had a search for lower electronic states. rev-vdW-DF2's also tested for a magnet, and the other methods have spin only where it found one. Wavenumbers are with the slab held still, so by the reduced mass the stretch of a bond to one of its atoms is too low, by up to about half where that atom is much the lighter. Reactants and products are each at their lowest found, and apart, from runs that aren't among those timed here. Atoms count as bonded within 1.22 times the sum of their covalent radii plus 0.1 Å, and hollows of different stacking aren't told apart.", "search": "The learned potential PET-MAD began 18 scans and 40 guesses with the bonds half made, and refined the lowest, which it also tried at 24 other places. Another learned potential climbed from 32 copies of the lowest tops. DFT tried 3 of the lowest paths, and a lower one may exist. Moves between sites and conformers are taken to be faster than the step. One calculator jumped between all these structures, which is the likely cause of any warning on its trajectory's energy.", "known_errors": ["Against 15 barriers of small molecules on Ru, Rh, Ir and NiAl, derived from measurements (three are those of functionals that match molecular beams, one of them RPBE), the mean absolute error was 0.41 eV (46% of the mean size) in rev-vdW-DF2, 0.50 (55%) in r²SCAN+rVV10, 0.35 (39%) in optB88-vdW and 0.16 (18%) in RPBE. On average rev-vdW-DF2 put the 7 from the gas 0.56 eV (77%) too low, the 5 splittings on the surface 0.29 eV (31%) too low and the 3 recombinations 0.28 eV (22%) too high. In rev-vdW-DF2, 29 differences between them of over 0.2 eV (0.87 on average) were 58% off, and 86% had the right sign. So rev-vdW-DF2 missed our pass mark (0.2 eV and 25%, with differences under 50% off and 85% right in sign). RPBE met it. Trends between faces are barely tested. No measured case had a halogen, a precursor or a large ligand, or was on Mo or a silicide.", "A random 162 steps were searched again on PET-MAD alone, about three times as hard and from another seed. In rev-vdW-DF2 its top was over 0.1 eV lower (about 14% of a typical barrier) in 24, and that much higher in 11. Only 10 of the lower ones were converged saddles that lead to the products, and those were at most 0.5 eV lower.", "As a test of the program alone, VASP made r²SCAN+rVV10 single points on the same structures for 1099 steps of smaller fragments without spin. Its barriers differed from our DFT code's by a mean 0.004 eV (0.6% of their mean size), and by at most 0.03."], "outcome": "The top is a saddle that was converged on DFT's forces, with a negative curvature along its mode. DFT relaxations from its two sides gave the structures before and after it. Those could stop at 0.05 eV/Å, so either may be a shelf and no true minimum.", "top_above_the_reactants_eV": {"rev-vdW-DF2": 0.95, "r²SCAN+rVV10": 1.01, "optB88-vdW": 1.06, "RPBE": 1.26, "range": "0.31 eV, 29% of their mean size (0.11 eV without RPBE)"}, "reaction_energy_eV": {"rev-vdW-DF2": -0.77, "r²SCAN+rVV10": -0.87, "optB88-vdW": -0.73, "RPBE": -0.56, "range": "0.31 eV, 42% of their mean size (0.14 eV without RPBE)", "signs": "agree"}, "rates": {"about": "By transition-state theory, at kT/h over the highest in free energy of the top and the two sides, with no tunnelling, diffusion or count of equivalent paths. Where two fragments meet, a constant is per site, and is to be multiplied by both coverages. The adsorbate's atoms vibrate harmonically on a rigid slab, with imaginary modes and those under 50 cm⁻¹ raised to that, which understates the entropy of what is loosely bound.", "°C": [200, 300, 400], "forward": {"rev-vdW-DF2_zero_point_change_to_the_top_eV": -0.23, "rev-vdW-DF2_prefactor_over_the_top_at_300_°C_per_s": "1.6e+12", "log10_rate_constant_per_s": {"rev-vdW-DF2": [4.4, 5.8, 6.8], "r²SCAN+rVV10": [3.8, 5.3, 6.4], "optB88-vdW": [3.2, 4.8, 6.0], "RPBE": [1.2, 3.1, 4.5], "range": [3.2, 2.7, 2.3], "range_without_RPBE": [1.2, 1.0, 0.8]}}, "backward": {"rev-vdW-DF2_zero_point_change_to_the_top_eV": -0.04, "rev-vdW-DF2_prefactor_over_the_top_at_300_°C_per_s": "8.8e+12", "log10_rate_constant_per_s": {"rev-vdW-DF2": [-5.1, -1.9, 0.3], "r²SCAN+rVV10": [-6.7, -3.3, -0.8], "optB88-vdW": [-5.8, -2.5, -0.2], "RPBE": [-6.0, -2.7, -0.3], "range": [1.6, 1.4, 1.1], "range_without_RPBE": [1.6, 1.4, 1.1]}}}, "in_rev-vdW-DF2": {"apart": {"CH2NH2*": "C to 2 Mo; N to 1 Mo", "CH2NH*": "C to 3 Mo; H to 1 Mo; N to 2 Mo", "H*": "H to 2 Mo"}, "along_the_path": {"before": {"eV_against_the_top_on_the_structures_mesh": -0.92, "parting_N4–H6_Å": 1.02, "bonded": "C to 2 Mo; N to 1 Mo"}, "top": {"eV_against_the_top_on_the_structures_mesh": 0.0, "parting_N4–H6_Å": 1.34, "bonded": "C to 2 Mo; H to 1 Mo (×2); N to 2 Mo"}, "after": {"eV_against_the_top_on_the_structures_mesh": -0.78, "parting_N4–H6_Å": 2.18, "bonded": "C to 2 Mo; H to 1 Mo; N to 2 Mo; H to 3 Mo"}}, "at_the_top": {"bonds_to_the_slab_Å": {"C1–Mo(s)": [2.3, 2.31], "H2–Mo(s)": [2.13], "N4–Mo(s)": [2.17, 2.39], "H6–Mo(s)": [2.03]}, "own_bonds_Å": {"C1–H2": 1.14, "C1–H3": 1.1, "C1–N4": 1.44, "N4–H5": 1.03, "N4–H6": 1.34}, "bader_charge_e": -0.73, "bader_charges_e": {"C1": -0.08, "H2": -0.0, "H3": 0.04, "N4": -1.09, "H5": 0.38, "H6": 0.02}, "work_function_eV": {"clean": 4.45, "with_it": 4.12}, "d_band_centre_of_the_bonded_atoms_when_clean_eV": -0.18, "largest_move_of_a_slab_atom_Å": 0.12, "wavenumbers_cm-1": "1272i 201 206 246 401 446 539 627 865 976 1058 1088 1125 1285 1358 2526 2992 3310", "structure_Å": "C1 0.00 0.00 1.64; H2 1.02 -0.51 1.72; H3 -0.43 0.04 2.66; N4 0.10 1.28 0.99; H5 -0.11 2.13 1.54; H6 1.27 1.59 0.40; Mo(s) -1.65 0.38 0.09; Mo(s) 0.34 -1.62 0.03; Mo(s) 0.39 1.12 -1.38"}}, "run_times": ["a search for a fragment's poses with the learned potential PET-MAD (72 atoms): 118 s on 16 vCPUs (AMD EPYC).", "a search for a step's saddles with the learned potential PET-MAD (72 atoms): 731 s on 16 vCPUs (Intel Xeon).", "rev-vdW-DF2 search for a saddle and its ends in our DFT code, with the learned potential PET-MAD choosing the steps (72 atoms): 737 s on 16 vCPUs (AMD EPYC).", "rev-vdW-DF2 relaxation of a slab in our DFT code (66 atoms): 29 s on 16 vCPUs (AMD EPYC).", "rev-vdW-DF2 single point on a slab in our DFT code, with a search for lower electronic states, 3 runs (66 to 72 atoms): 16 to 310 s each on 16 vCPUs (AMD EPYC).", "r²SCAN+rVV10 single point on a slab in our DFT code, with a search for lower electronic states, 2 runs (66 to 72 atoms): 117 to 243 s each on 16 vCPUs (AMD EPYC, Intel Xeon).", "optB88-vdW single point on a slab in our DFT code, with a search for lower electronic states, 2 runs (66 to 72 atoms): 36 to 64 s each on 16 vCPUs (AMD EPYC).", "RPBE single point on a slab in our DFT code, with a search for lower electronic states, 2 runs (66 to 72 atoms): 34 to 54 s each on 16 vCPUs (AMD EPYC).", "searches for saddles and their ends with a learned potential, and not DFT (72 atoms): 14 s on one shared H100.", "rev-vdW-DF2 force constants of an adsorbate by finite differences in our DFT code (72 atoms): 1,686 s on 16 vCPUs (Intel Xeon)."]}